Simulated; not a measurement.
{"formula": "YWN3", "space_group": "P2_1/m", "property": "Seebeck coefficient against doping and temperature", "of": {"carriers": "holes"}, "method": {"name": "Boltzmann equation at a constant relaxation time, on HSE06's bands with spin–orbit coupling, as our own script fitted them to its levels and r²SCAN's", "program": "The DFT code and BoltzTraP2 26.3.1", "known_error": "In our only tests with gaps over 1 eV in r²SCAN, on three oxides and TiCoSb, whose gaps reach 2.2 eV, it fell short of all 14 measured coefficients, typically by a third."}, "notes": ["BoltzTraP2 interpolated the bands from 381 k-points that symmetry leaves distinct, and misses further points near the edges by about 1 meV.", "Each mass is that of one parabolic band with as many holes and the same conductivity or Seebeck coefficient.", "The values without an axis are for grains of all orientations side by side. In so low a symmetry the axes are the conductivity's principal ones, which are found anew at each doping and temperature.", "While one sign of carrier conducts, the coefficient depends on how the relaxation time changes with energy, and not on its length. The second set of values has scattering in proportion to the density of states, which in doped crystals missed measurements by more, nearly always falling short, and sometimes had the wrong sign.", "The highest power factor is sought among the dopings of 10¹⁷ to 10²¹ per cm³ that give the coefficient the carriers' own sign, and leave the Fermi level within 0.5 eV of the gap.", "Doping only moves the Fermi level in the static crystal's bands, which is crude at 10²¹ per cm³. Phonon drag and polarons are left out, and whether the crystal can be so doped or so heated isn't calculated.", "The remaining notes are on the crystal's structure and ground state.", "The gap in r²SCAN is typically 20 to 30% too narrow, by our tests."], "caution": "The crystal's structure or ground state is in some doubt; see the notes after the results.", "values": {"net_doping_per_cm3": [1e+18, 1e+19, 1e+20, 1e+21], "seebeck_coefficient_microvolt_per_K": {"300 K": [598, 402, 226, 90], "600 K": [715, 517, 322, 141], "900 K": [761, 563, 366, 174]}, "seebeck_coefficient_with_scattering_by_density_of_states_microvolt_per_K": {"300 K": [488, 293, 120, 50], "600 K": [619, 422, 233, 91], "900 K": [691, 493, 298, 127]}, "seebeck_coefficient_by_axis_microvolt_per_K": {"best conducting": {"300 K": [568, 372, 196, 80], "600 K": [688, 491, 298, 126], "900 K": [740, 542, 345, 156]}, "second": {"300 K": [634, 438, 258, 100], "600 K": [740, 542, 345, 157], "900 K": [784, 586, 388, 194]}, "third": {"300 K": [668, 470, 276, 94], "600 K": [739, 540, 341, 145], "900 K": [767, 568, 370, 170]}}, "conductivity_over_relaxation_time_1e18_per_ohm_m_s": {"300 K": [0.028, 0.28, 2.7, 24], "600 K": [0.024, 0.24, 2.4, 21], "900 K": [0.021, 0.21, 2.0, 19]}, "conductivity_over_relaxation_time_by_axis_1e18_per_ohm_m_s": {"best conducting": {"300 K": [0.053, 0.52, 4.7, 33], "600 K": [0.035, 0.35, 3.4, 28], "900 K": [0.027, 0.27, 2.6, 23]}, "second": {"300 K": [0.021, 0.21, 2.2, 25], "600 K": [0.023, 0.23, 2.3, 23], "900 K": [0.022, 0.22, 2.2, 21]}, "third": {"300 K": [0.012, 0.12, 1.3, 15], "600 K": [0.014, 0.14, 1.4, 14], "900 K": [0.013, 0.13, 1.3, 12]}}, "fermi_level_below_the_valence_band_top_eV": {"300 K": [-0.1, -0.04, 0.03, 0.13], "600 K": [-0.28, -0.17, -0.04, 0.11], "900 K": [-0.49, -0.31, -0.13, 0.08]}, "conductivity_mass_in_electron_masses": {"300 K": [0.99, 0.99, 1.0, 1.2], "600 K": [1.2, 1.2, 1.2, 1.3], "900 K": [1.4, 1.4, 1.4, 1.5]}, "seebeck_mass_in_electron_masses": {"300 K": [2.2, 2.3, 2.6, 3.2], "600 K": [2.8, 2.8, 2.8, 2.8], "900 K": [2.7, 2.7, 2.6, 2.5]}, "highest_power_factor_over_relaxation_time_1e10_W_per_m_K2_s": {"300 K": 21, "600 K": 44, "900 K": 56}, "doping_at_that_power_factor_per_cm3": {"300 K": 6e+20, "600 K": 7e+20, "900 K": 9e+20}, "seebeck_coefficient_at_that_power_factor_microvolt_per_K": {"300 K": 122, "600 K": 164, "900 K": 180}, "gap_of_these_bands_eV": 2.41}, "structure": {"cell": {"a": 5.714, "b": 3.633, "c": 7.924, "beta": 108.28}, "sites": [["Y", "2e", 0.2015, 0.25, 0.3998], ["W", "2e", 0.3847, 0.25, 0.8197], ["N", "2e", 0.0728, 0.25, 0.6539], ["N", "2e", 0.5612, 0.25, 0.6637], ["N", "2e", 0.6324, 0.25, 0.0904]], "relaxed_in": "r²SCAN", "starting_structure": "a calculated one from the Materials Project"}, "ground_state": {"method": "r²SCAN", "program": "dft", "energy_above_hull_meV_per_atom": 36, "magnetic_order": "none"}, "notes_on_the_results": {"notes": ["The bands are r²SCAN's, corrected by a fit to HSE06's own levels at 46 k-points. Near the edges the fit misses a point that is left out of it by about 2 meV, on average.", "The bands have a gap of 2.41 eV, against a gap of 1.75 eV in r²SCAN with spin–orbit coupling.", "Within 0.3 eV of their top, the valence bands have maxima at Γ (one valley) and at a point near k = (0.5, 0.23, 0) (2 valleys, 0.06 eV lower). Here k is in the reciprocal axes of the conventional cell. Valleys with a barrier of under 15 meV between them count as one.", "The remaining notes are on the crystal's structure and ground state.", "The crystal lies 36 meV per atom above another structure of this formula, one from our own calculations in space group Pnma."]}, "run_times": {"this_property": ["r²SCAN+SOC single point with band energies, 6 runs (10 atoms, 60 k-points): from 7 s (bands at 8 k-points) to 21 s (bands at 111 k-points) on 16 vCPUs (AMD EPYC), summing to 87 s.", "Gaussian-process model of a hybrid's correction to the bands, 3 runs: 2 s each on 4 vCPUs (AMD EPYC), summing to 6 s.", "HSE06+SOC single point with band energies, 2 runs (10 atoms, 45 k-points, light settings): 57 s (bands at 18 k-points) and 58 s (bands at 13 k-points) on 16 vCPUs (AMD EPYC).", "BoltzTraP2, band interpolation and Boltzmann transport (10 atoms, 7 bands, 381 irreducible k-points): 8 s on 4 vCPUs (AMD EPYC).", "BoltzTraP2, band interpolation and search for valleys (10 atoms, 7 bands, 381 irreducible k-points): 4 s on 4 vCPUs (AMD EPYC).", "Together these used 55 vCPU-minutes."]}}